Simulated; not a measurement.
{"formula": "SnTe5", "space_group": "P2/m", "property": "orbital make-up of the electronic states", "method": {"name": "r²SCAN+rVV10, with Löwdin's projections of the states", "program": "our DFT code", "known_error": "In our tests on 61 crystals, our DFT code and VASP agreed within 0.05 eV on a centre and 1 point on a share nine times in ten, but another choice of orbitals often changes a share by 10 to 60% of itself, and typically moves a centre by 0.1 eV, or by 0.3 for an early metal's d and 0.7 for a metal's p."}, "notes": ["Our DFT code projects the states on free atoms' orbitals, made orthogonal by Löwdin's method, and our own script averages over energy, so counts and shares are approximate.", "A shell's centre is the mean energy of the middle 80% of its filled states, over all its element's atoms, and its marks are the means around their 10% and 90% points. Its count includes its share of the bonds, so a formally empty shell has one too.", "Energies are from the Fermi level, and states are counted down to −17 eV. A shell may have gaps between its marks, so its centre is a mean and needn't be a level. Weight in a distant band can pull a mark far out, and the centre too.", "Densities of states are of both spins, and are converged to about 5%, except beside narrow peaks and in dips. Those at the Fermi level are averaged over about 0.1 eV, so beside a steep edge they take in its tail.", "The rest of the states lies in shells that aren't named, such as most elements' outer s, or in no orbital, as between the atoms.", "These states are calculated without spin–orbit coupling, which would split Sn 5p and Te 5p."], "values": {"filled_shells": {"Sn 5s": {"electrons_per_atom": 1.7, "centre_eV": -6.89, "lower_mark_eV": -10.6, "upper_mark_eV": -1.8}, "Sn 5p": {"electrons_per_atom": 2.2, "centre_eV": null, "lower_mark_eV": null, "upper_mark_eV": -1.1}, "Te 5s": {"electrons_per_atom": 1.9, "centre_eV": -11.34, "lower_mark_eV": -13.1, "upper_mark_eV": -6.6}, "Te 5p": {"electrons_per_atom": 4.1, "centre_eV": -3.02, "lower_mark_eV": -6.4, "upper_mark_eV": -0.7}}, "states_at_the_fermi_level_per_eV_per_atom": 0.4, "mean_states_per_eV_per_atom_in_ranges_from_the_fermi_level": {"−1.5 to 0 eV": 0.64, "−0.3 to 0 eV": 0.43, "0 to 0.3 eV": 0.33, "0 to 1.5 eV": 0.4}, "shares_at_the_fermi_level_percent": {"Te 5p": 82, "Sn 5s": 7, "Sn 5p": 4, "Te 5s": 4, "the rest": 2}, "states_at_the_fermi_level_per_eV_per_atom_of_its_element": {"Sn 5s": 0.18, "Sn 5p": 0.1, "Te 5s": 0.02, "Te 5p": 0.4}}, "structure": {"cell": {"a": 5.629, "b": 4.244, "c": 8.106, "beta": 94.69}, "sites": [["Sn", "1a", 0, 0, 0], ["Te", "1f", 0, 0.5, 0.5], ["Te", "2m", 0.2882, 0, 0.3359], ["Te", "2n", 0.3327, 0.5, 0.8623]], "relaxed_in": "r²SCAN+rVV10", "starting_structure": "a calculated one from the Alexandria database"}, "ground_state": {"method": "r²SCAN+rVV10", "program": "our DFT code", "energy_above_hull_meV_per_atom": 42, "magnetic_order": "none"}, "notes_on_the_results": {"notes": ["Part of Sn 5p lies far down, among the s bands, which pull its lower mark down to −11.4 eV, and can pull its centre too, which comes out at −3.92 eV, so neither is given as a value.", "Within 1.5 eV of the Fermi level the density of states, per eV and atom and averaged over about 0.1 eV, is highest (0.76) at −1.10 eV. Within 1.5 eV of the Fermi level it is lowest (0.27) at +0.95 eV."]}, "run_times": {"this_property": ["Our DFT code, r²SCAN+rVV10 single point with density of states (6 atoms, 315 k-points, 1,536-point k-mesh for the density of states): 28 s on 16 vCPUs (AMD EPYC)."]}}